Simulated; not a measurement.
{"formula": "FeCo2Zn", "space_group": "P4/mmm", "property": "relaxed structure and formation energy", "method": {"name": "r²SCAN", "program": "dft", "known_error": "On magnetic metals in our tests, it missed measured formation enthalpies by 0.08 eV per atom and volumes by 2% on average. Its competing phases and elements may have used any of our builds. Put on one zero, their energies agreed within 0.13 meV per atom in nine of ten, but about one magnetic run in fifty ended in another state."}, "notes": ["A learned potential took the relaxation's first steps, and DFT finished it. No distortion of lower symmetry was looked for, except any that an order of spins or orbitals brings, so the crystal may be unstable against one.", "The hull is built from a list of measured and predicted phases of these elements, in the same method. Most of those were relaxed by a learned potential and then loosely by DFT, which in a few left the potential's cell as it was.", "In our tests the cohesive energies of 22 transition metals missed by 0.4 eV per atom on average, and a compound carries its elements' errors in proportion.", "The states at the Fermi level are averaged over about 0.1 eV.", "r²SCAN puts the magnetic metals Cr, Fe and Co too low in energy beside many of their compounds, so one that has been made can seem unstable, most of all where that element is among its competing phases. In our tests, the formation energies of CoSb, Co₂P, Zr₂Co, HfCo₂, FeGe, FeSi and Cr₃Si lay about 0.1 to 0.2 eV per atom above measured ones, but those of Pt's alloys with Cr or Fe (CrPt₃, FePt, FePt₃ and Fe₃Pt) lay about as far below.", "r²SCAN can give a metal moments that are too large, or that the real one lacks, and can choose the wrong order."], "structure": {"cell": {"a": 3.93, "c": 3}, "sites": [["Fe", "1a", 0, 0, 0], ["Co", "2e", 0, 0.5, 0.5], ["Zn", "1c", 0.5, 0.5, 0]], "relaxed_in": "r²SCAN", "before_relaxation": {"source": "a calculated one from the Alexandria database", "space_group": "P4/mmm", "cell": {"a": 3.975, "c": 2.955}, "sites": [["Fe", "1a", 0, 0, 0], ["Co", "2e", 0, 0.5, 0.5], ["Zn", "1c", 0.5, 0.5, 0]]}}, "values": {"formation_energy_eV_per_atom": -0.039, "energy_above_hull_meV_per_atom": 100, "cohesive_energy_eV_per_atom": 3.94, "band_gap_eV": 0.0, "states_at_fermi_level_per_eV_per_atom": 0.4, "unenhanced_sommerfeld_coefficient_mJ_per_K2_per_mol_of_atoms": 0.95, "density_g_per_cm3": 8.57, "volume_Å3_per_atom": 11.59, "magnetic_order": "ferromagnetic", "kind_of_order_is_decided_in_this_method": true, "net_moment_μB_per_formula_unit": 6.15, "dimensions_of_bonding": 3, "is_polar": false, "nearest_neighbours_Å": {"Co–Zn": 2.47, "Fe–Co": 2.47}, "neighbours": {"Fe": "8 Co at 2.47 Å and 4 Zn at 2.78 Å", "Co": "4 Fe at 2.47 Å, 4 Zn at 2.47 Å and 4 Co at 2.78 Å", "Zn": "8 Co at 2.47 Å and 4 Fe at 2.78 Å"}, "shortest_distances_of_other_pairs_Å": {"Fe–Fe": 3.0, "Zn–Zn": 3.0}, "lowest_mixture_of_other_formulas": [{"formula": "Fe3Co4", "space_group": "I4/mmm", "share_of_atoms": 0.583, "formation_energy_eV_per_atom": -0.189, "structure_is_from": "Alexandria"}, {"formula": "Co2Zn3", "space_group": "P4_132", "share_of_atoms": 0.417, "formation_energy_eV_per_atom": -0.069, "structure_is_from": "our own calculations"}], "energy_above_that_mixture_meV_per_atom": 100}, "notes_on_the_results": {"notes": ["The formation energy is relative to ferromagnetic bcc Fe, ferromagnetic fcc Co (lower in r²SCAN than its usual form) and hcp Zn.", "Another structure of this formula, one built by analogy with a form of FeRh₂Zn, in space group Fm-3m, lies 12 meV per atom below the crystal. That structure has a formation energy of −0.051 eV per atom and 11.4 Å³ per atom, and is listed with 4 atoms in its primitive cell. On its own mesh of k-points, that structure's gap is zero in r²SCAN."]}, "run_times": {"relaxation_and_ground_state": ["The learned potential PET-OMat, first guess at the structure, which DFT may not use (4 atoms): 9 s on 4 vCPUs (AMD EPYC).", "r²SCAN single point, 14 runs: from 7 s (4 atoms, 180 k-points, spin-polarised) to 49 s (8 atoms, 7×7×7 k-mesh, spin-polarised, light settings) on 4 vCPUs (Intel Xeon), summing to 6.1 min.", "r²SCAN single point, 2 runs (spin-polarised): 15 s (8 atoms, 980 k-points) and 39 s (16 atoms, 256 k-points, light settings) on 16 vCPUs (Intel Xeon).", "r²SCAN relaxation (4 atoms, 784 k-points, spin-polarised, 6 steps): 17 s on 4 vCPUs (Intel Xeon).", "r²SCAN relaxation, 5 runs (spin-polarised): from 11 s (8 atoms, 448 k-points, 2 steps) to 2.5 min (16 atoms, 240 k-points, 9 steps) on 16 vCPUs (Intel Xeon), summing to 4.2 min.", "r²SCAN single point with band energies (4 atoms, 4,320 k-points, bands at 397 k-points, spin-polarised): 18 s on 16 vCPUs (Intel Xeon).", "Together these used 1.9 vCPU-hours."]}}